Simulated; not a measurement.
{"formula": "ScZr2Ru", "space_group": "Immm", "property": "plasma frequency and Fermi velocity", "method": {"name": "r²SCAN", "program": "The DFT code and BoltzTraP2 26.3.1", "known_error": "In our tests on 28 metals, its plasma frequencies missed the measured ones by 13% in the median and were mostly too high, most of all in the magnets Fe and FeSn, at 1.7 and 2.6 times the measured."}, "notes": ["BoltzTraP2 interpolated the bands from 408 irreducible k-points. The sums over the Fermi surface are at 300 K, without spin–orbit coupling. The plasma frequency is Drude's, unscreened. All electrons are taken to have one mean free path λ, which isn't calculated. Correlations that make electrons heavier are left out."], "structure": {"cell": {"a": 3.352, "b": 4.926, "c": 9.866}, "sites": [["Sc", "2a", 0, 0, 0], ["Zr", "4j", 0.5, 0, 0.289], ["Ru", "2c", 0.5, 0.5, 0]], "relaxed_in": "r²SCAN", "starting_structure": "a calculated one from the Alexandria database"}, "values": {"plasma_frequency_eV": 4.08, "rms_fermi_velocity_1e5_m_per_s": 4.63, "resistivity_times_mean_free_path_1e-16_ohm_m2": 14.3, "lowest_plasma_frequency_eV": 3.81, "highest_plasma_frequency_eV": 4.53, "resistivity_times_mean_free_path_along_best_axis_1e-16_ohm_m2": 11.6, "resistivity_times_mean_free_path_along_worst_axis_1e-16_ohm_m2": 16.8}, "ground_state": {"method": "r²SCAN", "program": "dft", "energy_above_hull_meV_per_atom": 19, "magnetic_order": "none"}, "notes_on_the_results": {"notes": ["The plasma frequency is 4.53 eV along a, 3.86 along c and 3.81 along b, with a root mean square of 4.08. On their own k-mesh, these sums have 0.60 states per eV and atom at the Fermi level.", "The resistivity times λ is 11.6 × 10⁻¹⁶ Ω m² along a, 15.6 along b and 16.8 along c, with a harmonic mean of 14.3."]}, "run_times": {"this_property": ["r²SCAN single point with band energies, 3 runs (4 atoms, 540 k-points): from 8 s (bands at 159 k-points) to 11 s (bands at 320 k-points) on 4 vCPUs (Intel Xeon), summing to 29 s.", "BoltzTraP2, band interpolation and Boltzmann transport, 2 runs (4 atoms, 4 bands): 5 s (159 irreducible k-points) and 5 s (408 irreducible k-points) on 4 vCPUs (Intel Xeon).", "Together these used 2.6 vCPU-minutes."]}}